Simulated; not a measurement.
{"formula": "BaSc2(P2O7)2", "space_group": "P-1", "property": "spin–orbit splittings at the band edges", "method": {"name": "r²SCAN with spin–orbit coupling", "program": "dft", "known_error": "In our tests on 11 semiconductors with no atom heavier than tellurium, r²SCAN's split-off energies were typically 5% under the measured ones (in Carrier and Wei, arXiv:cond-mat/0403409), while its gaps are usually too narrow, and its spin splittings have had only one test against measurement (Sakano et al., arXiv:1205.3005)."}, "notes": ["The bands, and so the gap, were made self-consistent with spin–orbit coupling, with no atom moved.", "The crystal has an inversion, which with time reversal keeps every level twofold, so no band's spins are split.", "Coordinates of k are in the reciprocal axes of the conventional cell.", "The remaining notes are on the crystal's structure and ground state.", "The gap in r²SCAN is typically 20 to 30% too narrow, by our tests."], "values": {"r²SCAN_gap_without_the_coupling_eV": 5.67, "r²SCAN_gap_with_the_coupling_eV": 5.67, "valence_top_at": "near k = (−0.12, 0.1, 0.38)", "conduction_bottom_at": "near k = (0.26, −0.55, 0.2)", "valence_spin_splitting_meV": 0, "valence_spin_splitting_coefficient_α_eV_Å": 0, "conduction_spin_splitting_meV": 0, "conduction_spin_splitting_coefficient_α_eV_Å": 0}, "structure": {"cell": {"a": 6.342, "b": 6.43, "c": 8.033, "alpha": 95.86, "beta": 100.59, "gamma": 107.18}, "sites": [["Ba", "1a", 0, 0, 0], ["Sc", "2i", 0.3784, 0.696, 0.228], ["P", "2i", 0.1865, 0.4704, 0.81], ["P", "2i", 0.4735, 0.2475, 0.3323], ["O", "2i", 0.0573, 0.6689, 0.2636], ["O", "2i", 0.2163, 0.6459, 0.9626], ["O", "2i", 0.2729, 0.5994, 0.6624], ["O", "2i", 0.3096, 0.3568, 0.2438], ["O", "2i", 0.3259, 0.3168, 0.8509], ["O", "2i", 0.4288, 0.0275, 0.2185], ["O", "2i", 0.4663, 0.2313, 0.5162]], "relaxed_in": "r²SCAN", "starting_structure": "a guess, made by putting other elements into another crystal's structure, and relaxing or resizing it with learned potentials"}, "ground_state": {"method": "r²SCAN", "program": "dft", "energy_above_hull_meV_per_atom": 0, "magnetic_order": "none"}, "notes_on_the_results": {"notes": ["Without the coupling, neither edge is a threefold level that lies clear of the other bands, so no split-off energy is given."]}, "run_times": {"this_property": ["r²SCAN+SOC single point with band energies (21 atoms, 36 k-points, with a search for the band edges): 9.3 min on 16 vCPUs (AMD EPYC)."]}}